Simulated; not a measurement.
{"formula": "Y4CuIn3", "space_group": "P4/mmm", "property": "relaxed structure and formation energy", "method": {"name": "r²SCAN", "program": "dft", "known_error": "On alloys and other crystals with few anions or none in our tests, it missed measured formation enthalpies by 0.05 eV per atom and volumes by 1.5% on average. Its competing phases and elements may have used any of our builds. Put on one zero, their energies agreed within 0.13 meV per atom in nine of ten, but about one magnetic run in fifty ended in another state."}, "notes": ["A learned potential took the relaxation's first steps, and DFT finished it. No distortion of lower symmetry was looked for, except any that an order of spins or orbitals brings, so the crystal may be unstable against one.", "The hull is built from a list of measured and predicted phases of these elements, in the same method. Most of those were relaxed by a learned potential and then loosely by DFT, which in a few left the potential's cell as it was.", "In our tests the cohesive energies of 22 transition metals missed by 0.4 eV per atom on average, and a compound carries its elements' errors in proportion.", "The states at the Fermi level are averaged over about 0.1 eV.", "A label such as Y1 counts that element's sites, in the structure's order.", "The formation energy is relative to hcp Y (ferromagnetic in r²SCAN, unlike the real metal; the moments lower that metal by about 40 meV per Y atom), fcc Cu and tetragonal In.", "Our list of phases has no other structure of this formula, so none was compared."], "caution": "Some of these results are doubtful; see the notes after them.", "structure": {"cell": {"a": 3.531, "c": 16.09}, "sites": [["Y", "2g", 0, 0, 0.1044], ["Y", "2g", 0, 0, 0.3675], ["Cu", "1c", 0.5, 0.5, 0], ["In", "1d", 0.5, 0.5, 0.5], ["In", "2h", 0.5, 0.5, 0.2355]], "relaxed_in": "r²SCAN", "before_relaxation": {"source": "a calculated one from the Alexandria database", "space_group": "P4/mmm", "cell": {"a": 3.54, "c": 16.191}, "sites": [["Y", "2g", 0, 0, 0.106], ["Y", "2g", 0, 0, 0.3685], ["Cu", "1c", 0.5, 0.5, 0], ["In", "1d", 0.5, 0.5, 0.5], ["In", "2h", 0.5, 0.5, 0.2365]]}}, "values": {"formation_energy_eV_per_atom": -0.518, "energy_above_hull_meV_per_atom": 39, "cohesive_energy_eV_per_atom": 3.96, "band_gap_eV": 0.0, "states_at_fermi_level_per_eV_per_atom": 0.6, "unenhanced_sommerfeld_coefficient_mJ_per_K2_per_mol_of_atoms": 1.43, "density_g_per_cm3": 6.32, "volume_Å3_per_atom": 25.07, "magnetic_order": "antiferromagnetic", "kind_of_order_is_decided_in_this_method": false, "net_moment_μB_per_formula_unit": 0.0, "dimensions_of_bonding": 3, "is_polar": false, "nearest_neighbours_Å": {"Y–Cu": 3.01, "Y–In": 3.27}, "neighbours": {"Y1": "4 Cu at 3.01 Å, 4 In at 3.27 Å and 5 Y (1 at 3.36 and 4 at 3.53 Å)", "Y2": "8 In at 3.28 Å and 4 Y at 3.53 Å [cuboctahedron]", "Cu": "8 Y at 3.01 Å and 4 Cu at 3.53 Å", "In1": "8 Y at 3.28 Å and 4 In at 3.53 Å [cuboctahedron]", "In2": "8 Y (4 at 3.27 and 4 at 3.28 Å) and 4 In at 3.53 Å"}, "shortest_distances_of_other_pairs_Å": {"Cu–In": 3.79}, "lowest_mixture_of_other_formulas": [{"formula": "Y3In2", "space_group": "I4/mcm", "share_of_atoms": 0.625, "formation_energy_eV_per_atom": -0.592, "structure_is_by_analogy": true}, {"formula": "YCuIn", "space_group": "P-62m", "share_of_atoms": 0.375, "formation_energy_eV_per_atom": -0.5, "structure_is_from": "the Materials Project"}], "energy_above_that_mixture_meV_per_atom": 39}, "notes_on_the_results": {"notes": ["The relaxed crystal is itself among the listed phases, one from Alexandria.", "The magnetic order is undecided, since the lowest states are too close to rank with confidence. Only some starts reach its moments, and DFT often gives such a metal moments that the real one lacks, so this one's may not be real."]}, "run_times": {"relaxation_and_ground_state": ["The learned potential PET-MAD, first guess at the structure, which DFT may not use (8 atoms): 12 s on 4 vCPUs (AMD EPYC).", "r²SCAN single point, 15 runs: from 13 s (8 atoms, 50 k-points, spin-polarised) to 64 s (16 atoms, 100 k-points, spin-polarised, light settings) on 4 vCPUs (AMD EPYC), summing to 8.0 min.", "r²SCAN single point, 5 runs (16 atoms, spin-polarised): from 16 s (128 k-points, light settings) to 20 s (242 k-points) on 16 vCPUs (AMD EPYC), summing to 92 s.", "r²SCAN relaxation, 2 runs (8 atoms, 256 k-points): 10 s (5 steps) and 16 s (spin-polarised, 4 steps) on 16 vCPUs (AMD EPYC).", "r²SCAN single point with band energies (16 atoms, 242 k-points, bands at 94 k-points, spin-polarised): 45 s on 16 vCPUs (AMD EPYC).", "Together these used 76 vCPU-minutes."]}}